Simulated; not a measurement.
{"formula": "La6MgCo3", "space_group": "Cmc2_1", "property": "electric field gradients and quadrupole couplings", "method": {"name": "r²SCAN", "program": "dft", "known_error": "In our tests on 74 crystals, 83 quadrupole couplings of various elements lay typically 10% from the measured ones, and within 25% four times in five, though small ones can be far off."}, "notes": ["The gradients are for atoms at rest. Vzz is the tensor's principal value of largest size. A coupling is the size of eQVzz/h, for the isotope's tabulated quadrupole moment Q (Stone, IAEA, INDC(NDS)-0833, 2021). A site's number counts its element's sites in the structure's order.", "The remaining notes are on the crystal's structure and ground state.", "r²SCAN puts the magnetic metals Cr, Fe and Co too low in energy beside many of their compounds, so one that has been made can seem unstable, most of all where that element is among its competing phases."], "caution": "Some of these results are doubtful; see the notes after them.", "structure": {"cell": {"a": 11.265, "b": 13.646, "c": 7.14}, "sites": [["La", "4a", 0, 0.0275, 0], ["La", "4a", 0, 0.2368, 0.2858], ["La", "8b", 0.1563, 0.468, 0.4795], ["La", "8b", 0.2317, 0.1878, 0.5869], ["Mg", "4a", 0, 0.3227, 0.82], ["Co", "4a", 0, 0.3997, 0.1775], ["Co", "8b", 0.1928, 0.1105, 0.2917]], "relaxed_in": "r²SCAN", "starting_structure": "a calculated one from the Alexandria database"}, "values": {"sites": {"La1": {"Vzz_1e21_V_per_m2": 10.5, "asymmetry": 0.57, "isotope": "139La", "quadrupole_coupling_size_MHz": 52.3, "highest_NQR_line_MHz": 10.8}, "La2": {"Vzz_1e21_V_per_m2": -8.27, "asymmetry": 0.94, "isotope": "139La", "quadrupole_coupling_size_MHz": 41.2, "highest_NQR_line_MHz": 7.99}, "La3": {"Vzz_1e21_V_per_m2": -7.97, "asymmetry": 0.72, "isotope": "139La", "quadrupole_coupling_size_MHz": 39.7, "highest_NQR_line_MHz": 8.04}, "La4": {"Vzz_1e21_V_per_m2": 13.4, "asymmetry": 0.55, "isotope": "139La", "quadrupole_coupling_size_MHz": 66.9, "highest_NQR_line_MHz": 13.9}, "Mg": {"Vzz_1e21_V_per_m2": -1.62, "asymmetry": 0.05, "isotope": "25Mg", "quadrupole_coupling_size_MHz": 7.78, "highest_NQR_line_MHz": 2.33}, "Co1": {"Vzz_1e21_V_per_m2": 8.01, "asymmetry": 0.23, "Vzz_axis": "towards a neighbouring La", "isotope": "59Co", "quadrupole_coupling_size_MHz": 81.3, "highest_NQR_line_MHz": 17.3}, "Co2": {"Vzz_1e21_V_per_m2": 7.39, "asymmetry": 0.82, "Vzz_axis": "towards a neighbouring La", "isotope": "59Co", "quadrupole_coupling_size_MHz": 75.1, "highest_NQR_line_MHz": 14.9}}}, "ground_state": {"method": "r²SCAN", "program": "dft", "energy_above_hull_meV_per_atom": 120, "magnetic_order": "none"}, "notes_on_the_results": {"notes": ["By Löwdin's projections, Co1's d orbitals hold 7.99 electrons, and dxy + dx²−y² − (dxz + dyz)/2 − dz² is +0.04, with z along the axis of Vzz; Co2's d orbitals hold 7.99 electrons, and dxy + dx²−y² − (dxz + dyz)/2 − dz² is +0.08, with z along the axis of Vzz. These counts move charge from anions to cations, so they compare only between sites with like neighbours, and to about 0.03 electron. A positive imbalance makes Vzz more positive, but uneven p orbitals, which aren't counted, often outweigh it.", "At La1, La2, La3, La4 and Mg, a coarser mesh of k-points may change the gradient by up to a quarter, or by 0.04 × 10²¹ V/m² where it is small.", "Where the asymmetry is near 1, Vzz's sign and axis say little.", "The remaining notes are on the crystal's structure and ground state.", "The crystal's relaxation moved far from the starting structure."]}, "run_times": {"this_property": ["r²SCAN single point with electric field gradients, 2 runs (20 atoms): 78 s (180 k-points) and 3.3 min (360 k-points) on 16 vCPUs (Intel Xeon).", "r²SCAN single point (20 atoms, 180 k-points): 1.7 min on 16 vCPUs (Intel Xeon).", "Together these used 1.7 vCPU-hours."]}}